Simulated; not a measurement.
{"formula": "Dy3FeGaSe7", "space_group": "P6_3", "property": "relaxed structure and formation energy", "method": {"name": "r²SCAN", "program": "our DFT code", "known_error": "On compounds of trivalent lanthanides with 4f in the core in our tests, it missed measured volumes by 1.5% and five formation enthalpies by 0.1 eV per atom on average. Its competing phases and elements may have used any of our builds. Put on one zero, their energies agreed within 0.13 meV per atom in nine of ten, but about one magnetic run in fifty ended in another state."}, "notes": ["A learned potential took the relaxation's first steps, and DFT finished it. No distortion of lower symmetry was looked for, except any that an order of spins or orbitals brings, so the crystal may be unstable against one.", "The hull is built from a list of measured and predicted phases of these elements, in the same method. Most of those were relaxed by a learned potential and then loosely by DFT, which in a few left the potential's cell as it was.", "A label such as Se1 counts that element's sites, in the structure's order.", "Our list of phases has no other structure of this formula, so none was compared.", "Dy is calculated as trivalent, with its 4f electrons held in the core, so their moment and levels are left out. Its PAW file is pslibrary's, regenerated with an added f projector that was set by agreement with VASP.", "Holding 4f in the core leaves false steps in formation energy from one lanthanide to the next. The energy above the hull mostly cancels these steps. A frozen 4f shell overstates the lanthanides' contraction. In our r²SCAN tests against measured cells, insulators' volumes were typically 2% too large with Pr or Nd and 1 to 2% too small with Dy to Tm, against 0.5% too large with Y, La or Lu.", "r²SCAN can choose the wrong magnetic order, or give one to a crystal that really has none."], "caution": "Some of these results are doubtful; see the notes after them.", "values": {"formation_energy_eV_per_atom": -1.553, "energy_above_hull_meV_per_atom": 37, "band_gap_eV": 0.72, "gap_is_direct": false, "least_direct_gap_eV": 0.86, "density_g_per_cm3": 6.91, "volume_Å3_per_atom": 23.35, "magnetic_order_without_4f_moments": "antiferromagnetic", "kind_of_order_is_decided_in_this_method": true, "net_moment_without_4f_moments_μB_per_formula_unit": 0.0, "dimensions_of_bonding": 3, "is_polar": true, "nearest_neighbours_Å": {"Ga–Se": 2.38, "Fe–Se": 2.61, "Dy–Se": 2.87}, "neighbours": {"Dy": "7 Se at 2.87 to 3.16 Å [2 more Se at 3.98 Å]", "Fe": "6 Se (3 at 2.61 and 3 at 2.68 Å) [FeSe₆ octahedron, angles 85 to 93°]", "Ga": "4 Se (1 at 2.38 and 3 at 2.39 Å) [GaSe₄ tetrahedron, angles 103 to 115°]", "Se1": "1 Ga at 2.38 Å and 3 Dy at 2.87 Å", "Se2": "1 Ga at 2.39 Å and 3 Dy (1 at 2.89, 1 at 2.95 and 1 at 3.16 Å)", "Se3": "2 Fe at 2.61 and 2.68 Å and 3 Dy (1 at 2.88, 1 at 2.90 and 1 at 2.99 Å)"}, "shortest_distances_of_other_pairs_Å": {"Fe–Fe": 3.22, "Dy–Fe": 3.46, "Dy–Ga": 3.72}, "lowest_mixture_of_other_formulas": [{"formula": "Dy2Se3", "space_group": "Fddd", "share_of_atoms": 0.625, "formation_energy_eV_per_atom": -2.2, "structure_is_by_analogy": true}, {"formula": "Ga2Se3", "space_group": "Cc", "share_of_atoms": 0.208, "formation_energy_eV_per_atom": -0.704, "structure_is_from": "the Materials Project"}, {"formula": "FeSe", "space_group": "P4/nmm", "share_of_atoms": 0.167, "formation_energy_eV_per_atom": -0.411, "structure_is_from": "the Materials Project"}], "energy_above_that_mixture_meV_per_atom": 37}, "measured": ["Measured at an unlisted temperature: a = 9.996 Å and c = 6.398 Å (Yin et al., Journal of Solid State Chemistry, 2013; COD 1562649). The relaxed volume is 1.2% larger. In the measured cell, the relaxed fractional coordinates put every atom within 0.04 Å of its measured place.", "Measured: volume 23.07 Å³/atom (293 K, diffraction)."], "structure": {"cell": {"a": 10.021, "c": 6.445}, "sites": [["Dy", "6c", 0.1575, 0.3766, 0], ["Fe", "2a", 0, 0, 0.3306], ["Ga", "2b", "1/3", "2/3", 0.422], ["Se", "2b", "1/3", "2/3", 0.7917], ["Se", "6c", 0.0853, 0.5653, 0.2644], ["Se", "6c", 0.1065, 0.2415, 0.5894]], "relaxed_in": "r²SCAN", "before_relaxation": {"source": "a measured one from the Crystallography Open Database", "space_group": "P6_3", "cell": {"a": 9.996, "c": 6.398}, "sites": [["Dy", "6c", 0.1589, 0.3769, 0], ["Fe", "2a", 0, 0, 0.3239], ["Ga", "2b", "1/3", "2/3", 0.4224], ["Se", "2b", "1/3", "2/3", 0.7922], ["Se", "6c", 0.0844, 0.5632, 0.2662], ["Se", "6c", 0.1076, 0.244, 0.5825]]}}, "notes_on_the_results": {"notes": ["Through its 7 Se, Dy shares a face with 1 Fe, edges with 4 Dy, 1 Fe and 1 Ga, and corners with 6 Dy, 1 Fe and 2 Ga. Through its 6 Se, Fe shares faces with 3 Dy and 2 Fe, edges with 3 Dy, and corners with 3 Dy. Through its 4 Se, Ga shares edges with 3 Dy, and corners with 6 Dy.", "The formation energy is relative to hcp Dy (taken without spin, though weak 5d moments would lower that metal by about 20 meV per atom in r²SCAN with 4f frozen), ferromagnetic bcc Fe, α-Ga and trigonal Se.", "A distortion to a lower symmetry strains the crystal by up to 0.5% and shifts atoms by up to 0.04 Å, which is averaged out in the structure that is given. Before that averaging, Fe has 6 Se at 2.60 to 2.69 Å.", "The band gap is indirect, from M to a point near k = (0.38, 0.25, 0.5). The least direct gap lies at M. Here k is in the reciprocal axes of the conventional cell.", "Without a U, the gap in r²SCAN of a compound with moments on an open d shell can be several times too narrow."]}, "run_times": {"relaxation_and_ground_state": ["The learned potential PET-OMat, first guess at the structure, which DFT may not use (24 atoms): 10 s on 4 vCPUs (AMD EPYC).", "Our DFT code, r²SCAN single point (24 atoms, 36 k-points, spin-polarised): 2.8 min on 4 vCPUs (AMD EPYC).", "Our DFT code, r²SCAN single point, 6 runs (spin-polarised): from 48 s (24 atoms, 45 k-points, light settings) to 5.5 min (48 atoms, 48 k-points, light settings) on 16 vCPUs (AMD EPYC), summing to 13 min.", "Our DFT code, r²SCAN relaxation (24 atoms, 96 k-points, spin-polarised, 8 steps): 5.7 min on 16 vCPUs (AMD EPYC).", "Our DFT code, r²SCAN single point, 15 runs: from 14 s (24 atoms, 96 k-points, light settings) to 7.1 min (48 atoms, 48 k-points, spin-polarised, light settings) on 16 vCPUs (AMD EPYC), summing to 31 min.", "Our DFT code, r²SCAN relaxation, 3 runs (spin-polarised): from 95 s (48 atoms, 24 k-points, 5 steps) to 4.5 min (48 atoms, 24 k-points, 7 steps) on 16 vCPUs (AMD EPYC), summing to 9.6 min.", "Our DFT code, r²SCAN single point with band energies, 2 runs (24 atoms, 80 k-points, spin-polarised): 2.4 min (bands at 30 k-points) and 4.2 min (bands at 145 k-points) on 16 vCPUs (AMD EPYC).", "Together these used 18 vCPU-hours."]}}